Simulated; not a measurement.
{"formula": "YAs", "space_group": "Fm-3m", "property": "dilute substitutional solute", "of": {"solute": "Mo"}, "method": {"name": "r²SCAN supercell, relaxed in a fixed cell and corrected for its strain", "program": "dft", "known_error": "In pure non-magnetic metals, plain r²SCAN missed 22 measured heats of solution by 0.13 eV on average and up to 0.5, 32 changes of volume by 0.6 Å³ and up to 3.8, with transition metals' the worst, and 18 bindings with a vacancy by 0.07 eV and up to 0.2, and all three heats at saturation were 0.3 to 0.7 eV too high; no compound was checked."}, "notes": ["One atom of Mo took the place of one of Y or As in a supercell of 54 atoms that repeats every 12.4 Å, and the atoms were relaxed in the fixed cell. Each of two unlike sites was calculated."], "values": {"replaces": "Y", "heat_of_solution_from_its_element_eV": 0.95, "chemical_potential_of_the_replaced_atom_for_that_heat_from_its_element_eV": -3.63, "heat_of_solution_at_saturation_eV": 1.56, "change_of_volume_Å3_per_solute_atom": -14.2, "solute_moment_μB": 2.1, "strongest_binding_with_a_neighbouring_vacancy_that_is_not_rare_at_that_chemical_potential_eV": 0.34, "that_vacancy_is_of": "Y"}, "structure": {"cell": {"a": 5.825}, "sites": [["Y", "4a", 0, 0, 0], ["As", "4b", 0.5, 0.5, 0.5]], "relaxed_in": "r²SCAN", "starting_structure": "a measured one from the Crystallography Open Database"}, "ground_state": {"method": "r²SCAN", "program": "dft", "energy_above_hull_meV_per_atom": 0, "magnetic_order": "none"}, "notes_on_the_results": {"notes": ["Its heat of solution on Y is 0.95 eV, counted from bcc Mo (space group Im-3m). That is for the growth of the host that favours the solute most, with a chemical potential, counted from the element at 0 K, of −3.63 eV for Y, in equilibrium with elemental As. The heat would be 4.20 eV on As, in the growth that favours each. So those differences needn't be site preferences. The Mo prefers the site of Y to that of As by 6.89 eV where the host is grown poorest in Y, and the site of As to that of Y by 0.38 eV where it is poorest in As. At saturation the heat on Y is 1.56 eV, with chemical potentials, counted from the elements at 0 K, of −0.36 eV for Mo and −3.37 eV for Y, in equilibrium with solid Mo₅As₄ from the Materials Project and solid Mo₂As₃ from the Materials Project. The higher the heat at saturation, the less dissolves.", "With the Mo on Y, relaxing moves the nearest atoms: 6 As by 0.12 Å inwards. The Mo stays on the site, and as nearest neighbours has 6 As at 2.79 Å. By the cell's stress and the host's bulk modulus, each atom of Mo would shrink the crystal by 14.2 Å³, or 57% of a mean atom's volume. For the fixed cell's strain, 0.02 eV has been taken off its energy there. The Mo has a moment of 2.15 μB. A real solute's may fluctuate or be screened, which this calculation can't show, and its size and heat depend on it. The cell has a net moment of 2.81 μB, along the solute's.", "On As the Mo would change the volume by +6.6 Å³, has a moment of 3.41 μB, and has 6 Y at 3.08 Å.", "Its binding energy with a vacancy of Y at 4.12 Å is 0.34 eV, so they attract. There the Mo, which is on Y, moves 0.17 Å towards the empty site. With other neighbours it is 0.33 eV for As at 2.91 Å. Each is counted from the solute and the vacancy in cells of their own, with every cell corrected for its strain. A lone vacancy takes 3.23 eV on Y and 3.64 eV on As, in the growth for which the heat of solution is given. A kind that takes over 0.3 eV more than the cheapest is rare, and its binding doesn't count. The binding of 0.34 eV is counted from cells with net moments of 1.6 μB for the pair, 0.0 for the lone vacancy and 2.8 for the lone Mo, which the real crystal may lack.", "No site between the atoms was calculated. Each cell was relaxed again after the Mo, or a lone vacancy's neighbour, had been pushed 0.3 Å off its place, so that no symmetry could hold it. That gained no more than 0.02 eV. A lower form may still have been missed. Zero-point motion and the entropy of vibrations are left out."]}, "run_times": {"this_property": ["Choice of a supercell: 3 s on 16 vCPUs (AMD EPYC).", "r²SCAN single point, 3 runs (2 atoms, 15×15×15 k-mesh): 6 s each on 4 vCPUs (AMD EPYC), summing to 18 s.", "r²SCAN single point, 10 runs: from 21 s (54 atoms, 16 k-points, spin-polarised) to 4.7 min (53 atoms, 5×5×5 k-mesh, spin-polarised) on 16 vCPUs (AMD EPYC), summing to 14 min.", "r²SCAN relaxation in a fixed cell, 22 runs (16 k-points): from 13 s (54 atoms, 3 steps) to 4.6 min (54 atoms, spin-polarised, 10 steps) on 16 vCPUs (AMD EPYC), summing to 23 min.", "Together these used 9.9 vCPU-hours.", "Its runs, timed or not, include those on the perfect crystal, but not any shared ones behind its elements' energies and its competing phases."]}}